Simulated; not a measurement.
{"formula": "Y5Se7", "space_group": "C2/m", "property": "optical response and colour of a metal", "method": {"name": "r²SCAN+rVV10", "program": "dft", "known_error": "In our tests on 21 metals, its reflectance near 633 nm missed the measured one by 4 percentage points in the median, but by 19 to 28 in copper, TiN and AuAl₂, and in an earlier test by 38 in VN."}, "notes": ["The spectrum is that of independent particles, without local fields or spin–orbit coupling. The free electrons' damping isn't calculated, but taken as 0.1 eV. The transitions between bands are smeared by 0.1 eV, and their lifetimes, which would smooth peaks and dips, are left out.", "A reflectance is a flat surface's at normal incidence, and the colour is that of its mirror reflection in daylight. They and ε are means over polarisations. The film is free-standing and has that mean ε, and the sunlight is AM1.5G. The sphere is far smaller than the wavelength, and a value for a range is a mean over photon energy. The dip is the lowest clear local minimum from 390 to 750 nm, and its place is only rough.", "The lowest plasmon is taken as the first energy at which ε₁ rises through zero with an ε₂ under 2, or under 5 if that zero is sharp. The strongest peak of energy loss can lie far higher."], "values": {"unscreened_plasma_energy_of_free_electrons_eV": 2.04, "least_unscreened_plasma_energy_over_polarisations_eV": 0.93, "polarisation_of_plasmon_and_onset": "in the direction in which the crystal conducts best", "lowest_plasmon_eV": 1.08, "interband_onset_eV": null, "width_of_clear_window_above_plasmon_eV": 0.11, "reflectance_percent": {"450 nm": 25, "550 nm": 20, "633 nm": 17, "650 nm": 16}, "permittivity_at_633_nm": {"ε1": 5.7, "ε2": 0.83}, "dip_in_reflectance": {"wavelength_nm": 700, "reflectance_percent": 15}, "interband_ε2": {"0.5 eV": 2.8, "0.75 eV": 4.2, "1 eV": 4.1, "1.25 eV": 3.4, "1.5 eV": 2.0, "2 eV": 0.72, "3 eV": 1.8, "5 eV": 9.6}, "colour_CIELAB": {"L*": 52, "a*": -1, "b*": -9, "C*": 9}, "sunlight_absorbed_by_an_opaque_piece_percent": 76, "daylight_through_a_10_nm_film_percent": 85, "width_of_hyperbolic_range_eV": 0.54, "absorption_of_a_small_sphere_in_water_um2_per_um3": {"400 to 700 nm": 1.9, "700 to 1350 nm": 7.1}, "mean_interband_ε2_from_800_to_2500_nm": 3.6}, "structure": {"cell": {"a": 13.308, "b": 3.951, "c": 12.12, "beta": 104.56}, "sites": [["Y", "2a", 0, 0, 0], ["Y", "4i", 0.1129, 0, 0.4221], ["Y", "4i", 0.3001, 0, 0.1875], ["Se", "2d", 0, 0.5, 0.5], ["Se", "4i", 0.0397, 0, 0.7846], ["Se", "4i", 0.2584, 0, 0.6477], ["Se", "4i", 0.3405, 0, 0.9491]], "relaxed_in": "r²SCAN+rVV10", "starting_structure": "a calculated one, made by putting other elements into a structure from the Materials Project or the Crystallography Open Database and relaxing it with the learned potential PET-OMat"}, "ground_state": {"method": "r²SCAN+rVV10", "program": "dft", "energy_above_hull_meV_per_atom": 5, "magnetic_order": "none"}, "notes_on_the_results": {"notes": ["The free electrons' plasma energy is 2.04 eV (3.1 along b, 1.4 at 10° from a and 0.9 at 25° from c). The plasmon is given for light polarised in the direction in which the crystal conducts best. With the transitions between bands, the lowest plasmon lies at 1.08 eV, where that polarisation's ε₁ rises through zero and ε₂, with the free electrons' part, is 1.7.", "Up to 8 eV, the mean ε₂ of the transitions between bands has local peaks of 4.5 at 0.9 eV and 9.8 at 4.2 eV. For light polarised in the direction in which the crystal conducts best, the ε₂ of the transitions between bands is already over 1 at 0.3 eV, the lowest energy that is looked at, so no onset is given. But it falls under 1 higher up. Counting only energies below 5 eV, it stays there longest from 1.87 eV, and that stretch ends at 2.80 eV. It stays under 1 from the plasmon up to 1.20 eV, which is a clear window of 0.11 eV.", "At 633 nm, depending on the polarisation, the reflectance runs from 14 to 20%, a contrast of 6 points.", "Between 0.5 and 5 eV, a small sphere of it in water absorbs with its most prominent peak at 0.90 eV, where its cross-section for each volume is 19 μm² per μm³ and ε is −3.5 + 2.0i for the polarisation that absorbs most. By 5 eV that cross-section has risen further, to 33. The sphere's plasmon needs ε₁ near −3.5 and a small ε₂.", "From 0.34 eV to 0.88 eV the crystal is hyperbolic: ε₁ is negative for one polarisation and positive for another, and in both larger in size than ε₂. The loss matters least at 0.68 eV, where ε is −12 + 3.2i along b and 11 + 4.2i nearly perpendicular to the bc plane. Its lower end is set by the positive ε₁, and just beyond it ε is 3.7 + 4.3i at 41° from c. Its upper end is set by the positive ε₁, and just beyond it ε is 10 + 10i along a."]}, "run_times": {"this_property": ["r²SCAN+rVV10 single point with independent-particle optics (12 atoms, 225 k-points, 195 bands, k·p interpolation between the k-points): 60 s on 16 vCPUs (AMD EPYC)."]}}